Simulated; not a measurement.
{"property": "capture of carriers at a defect's level", "host": "β-Ga₂O₃", "formula": "Ga2O3", "space_group": "C2/m", "defect": "F on a site of O next to a vacancy of Ga", "symbol": "F_O–v_Ga", "level": "(0/-1)", "lies_on": "site 1 of Ga's 2 kinds (4 O at a mean 1.84 Å in the crystal) and site 1 of O's 3 kinds (3 Ga at a mean 1.91 Å in the crystal)", "series": ["Capture at the levels of F_O–v_Ga in β-Ga₂O₃", "Capture at the (0/-1) level of F_O in β-Ga₂O₃, alone and with a neighbouring defect", "Capture at the (0/-1) level of v_Ga in β-Ga₂O₃, alone and with a neighbouring defect"], "method": "Every value is calculated by DFT, and not measured, in our plane-wave PAW DFT code. Each is under its method's name: the screened hybrid HSE06; DD-r²SCAN, which is r²SCAN with a share of 1/ε∞ = 0.265 of unscreened exact exchange; the middle-range hybrid HISS; or plain r²SCAN, whose gap is too narrow. The cell has 170 sites, on r²SCAN's lattice, with one mean-value k-point and smooth cutoffs centred on 510 eV (HSE06 and HISS) and 570 eV (DD-r²SCAN and r²SCAN). Each charge's start came from a search of many sites, shapes and spins in r²SCAN and HSE06, on an earlier build. HSE06 relaxed those starts. To find two states that a downhill path joins, one charge's structure is then given the other charge and relaxed. Each method relaxed both states at those spins, and followed each along the line through the minima, with closed shells kept unpolarised. Lower electronic states were searched for at both minima's structures, and not at the other points. The points take a looser SCF tolerance than the default, which moved a test's energy by under 0.2 meV. Where the carrier leaves its orbital on the defect, the difference of the two curves is extended as a straight line. Levels have Kumagai and Oba's correction (Phys. Rev. B 89, 195205), and count from that method's own band edges. The ions beyond the cell are added, as a second vibration that a point charge displaces, to the relaxation energies, Huang–Rhys factors, light, barriers and cross-sections. Cross-sections follow Alkauskas, Yan and Van de Walle (Phys. Rev. B 90, 075202), on each method's anharmonic curves. All take HSE06's electron–phonon coupling with the bands within 26 meV of the edge, uncorrected for the cell's charge, and a point charge's Sommerfeld factor at HSE06's harmonic mean mass. That analysis is by our own code. There is no spin–orbit coupling, dispersion term, vibrational entropy or narrowing of the gap by vibrations.", "lab_check": {"result": "This kind missed most of the marks that were set before it was compared with measurements. Only its levels passed. The figures are HSE06's, mostly for Si, Ge and GaN, and no gate oxide or silicon nitride was checked.", "levels": "Passed in HSE06 and DD-r²SCAN, and missed in the other two. 55 of 57 were found, and missed by 0.13 eV on average (10% of the gap), and by up to 0.67. DD-r²SCAN's missed by 0.13, HISS's by 0.18 and r²SCAN's by 0.28. Differences within a host missed by 0.14 eV, which is 90% of their mean size, though those over 0.2 eV had the right sign in 93% of pairs. The only three in oxides (Ga₂O₃ and ZnO) were all about 0.4 eV too shallow (34 to 71% of their depth). HSE06's gaps of GaN and AlN are 8% too narrow, and the other hybrids' 5 to 16% too wide. Oxides' gaps may be further off.", "relaxation_energies": "Missed. 20 were too large by 0.17 eV on average (53% of the measured mean), as an offset and not a factor, and the other hybrids' were larger still. In GaN about 0.07 eV of that comes from how the measured ones are defined. Changes within a host were good to 28%, and those over 0.1 eV had the right sign in 96% of pairs. Ten phonon energies were 37% too low, largely as they leave out the ions beyond the cell.", "light": "Missed. All 16 energies were too low, by 0.45 eV on average (17%; DD-r²SCAN's missed by 12% and HISS's by 11%) and by up to 1.3 in ZnO, though changes over 0.2 eV within a host all had the right sign. Ten widths in GaN were within 11% on average, but their order was unreliable.", "cross_sections": "Missed badly. 30 of 44 got a value. The 16 that release under three times their relaxation energy were off by a median factor of 10, and by up to 10⁵. The other 14 were off by a median factor of about 6,000, and by up to 10¹⁰ or more, nearly all too low, as were all 7 at attractive centres.", "barriers": "Missed. The cross-sections' own had a value for only 11, which missed by 0.02 eV on average, or as much as their size. Of the 16 classical barriers on the curves, 8 were under 0.1 eV, and the rest were 0.12 to 2.3 eV. So a high barrier or a small cross-section here doesn't show that the real capture is slow."}, "known_error": "A random sample, of 69 levels of 25 defects, was repeated in HSE06 in a cell about twice as large, at one k-point. In gaps over 2 eV the levels moved by 0.3% of the gap on average, the relaxation energies by 1.5% of their mean and the barriers by 5% of theirs. In narrower gaps those were 1.3%, 7% and 27%, the last mostly in a few cases. Cross-sections typically moved under twofold, but at worst by over 10⁵ (in Ge). By the later, fuller set of those repeats, about one in nine distances between the minima, and one in seven Huang–Rhys factors, moved by 10% or more. Searching 26 crossings in all coordinates changed their barriers by about 20% of their mean, and lowered 5 by over 0.1 eV. In a small cell, VASP's HSE06 repeated 172 sums of the two relaxation energies to 0.3% of their mean in the wider gaps, and to 0.5% in the narrower. In one more it ended in another electronic state, and was 55% higher. A barrier that rests on an extended curve is rough. Searching 61 defects again, with three times the random moves, found a lower state at 7 of their 183 stable charges (4%).", "definitions": "Q is the mass-weighted distance along the straight line from the higher charge's minimum (x = 0) to the lower's (x = 1). A charge's relaxation energy is its energy at the other's structure above its own minimum. Its phonon energy is from the cell's curvature along Q about that minimum, and its Huang–Rhys factor counts the phonons in its relaxation. A barrier on the curves is the least classical energy at which the two states meet, with the carrier at its band's edge. Tunnelling or a crossing off the line can make a real activation energy far lower, and a repulsive centre's field adds to it. Marcus's is (released − λ)²/4λ, for the mean relaxation energy λ, where the two are within twofold. A capture is inverted if it releases more than the final charge's relaxation energy. Light's energies are vertical ones, between the level and that band's edge. They're given where they lie in the gap and both charges keep the carrier on the defect, and don't show that it glows. A width is at half height, for a Gaussian. It takes one vibration along the line for all those in the cell, and so is narrower than they would give wherever soft and stiff ones both take part. A cross-section is for direct capture by many phonons alone, into one final structure, and is the coefficient over √(3kT/m), with the density-of-states mass. It leaves out capture through excited or hydrogen-like states, other vibrations, Auger capture and light, so a real one can be far larger. The carrier is taken to be in its band, though many oxides trap holes by themselves. A host's atom between the sites, with an empty site beside it, has sometimes just swung aside by about 1 Å, with its bonds whole. A small v is a vacancy.", "notes_with_values_in_HSE06_unless_they_name_another_method": ["In this host HSE06 traps a hole with no defect, about 0.24 eV from its band's edge. So a defect binds one only by as much as its level is deeper than that.", "Some of these results are doubtful; see the notes after them."], "band_gap_eV": {"HSE06": 4.21, "DD-r²SCAN": 5.54, "HISS": 5.39, "r²SCAN": 3.02}, "level_above_valence_band_eV": {"HSE06": 1.2, "DD-r²SCAN": 1.91, "HISS": 1.71, "r²SCAN": 0.48}, "distance_between_the_minima_u½Å": {"HSE06": 2.6, "DD-r²SCAN": 2.62, "HISS": 2.82, "r²SCAN": 2.27}, "longest_move_of_an_atom_Å": {"HSE06": 0.23, "DD-r²SCAN": 0.23, "HISS": 0.23, "r²SCAN": 0.19}, "part_of_each_relaxation_energy_from_ions_beyond_the_cell_eV": 0.3, "states": [{"charge": 0, "net_spin_μB": 2, "structure_in_HSE06": "One Ga lies between the sites, with 6 O at 1.89 to 2.03 Å. One F lies on a 3-fold site of O, with 2 Ga at 1.95 to 1.96 Å and 1 O at 2.54 Å. A 4-fold site of Ga is empty, 1.82 Å from the Ga and 1.91 Å from the F. A 4-fold site of Ga is empty, 1.80 Å from the Ga and 5.50 Å from the F. The two empty sites are 3.61 Å apart. Those two atoms are 3.71 Å apart.", "relaxation_is_a_rough_one_from_an_extended_curve_in": "r²SCAN", "relaxation_energy_eV": {"HSE06": 1.02, "DD-r²SCAN": 1.24, "HISS": 1.35, "r²SCAN": 0.73}, "phonon_energy_meV": {"HSE06": 35, "DD-r²SCAN": 37, "HISS": 35, "r²SCAN": 29}, "Huang_Rhys_factor": {"HSE06": 24.0, "DD-r²SCAN": 29.0, "HISS": 34.0, "r²SCAN": 18.0}}, {"charge": -1, "net_spin_μB": 1, "structure_in_HSE06": "One Ga lies between the sites, with 6 O at 1.96 to 2.04 Å. One F lies on a 3-fold site of O, with 2 Ga at 1.95 Å and 1 O at 2.53 Å. A 4-fold site of Ga is empty, 1.81 Å from the Ga and 1.93 Å from the F. A 4-fold site of Ga is empty, 1.80 Å from the Ga and 5.53 Å from the F. The two empty sites are 3.61 Å apart. Those two atoms are 3.73 Å apart.", "relaxation_energy_eV": {"HSE06": 1.51, "DD-r²SCAN": 1.64, "HISS": 1.65, "r²SCAN": 1.04}, "phonon_energy_meV": {"HSE06": 38, "DD-r²SCAN": 39, "HISS": 39, "r²SCAN": 37}, "Huang_Rhys_factor": {"HSE06": 36.0, "DD-r²SCAN": 38.0, "HISS": 39.0, "r²SCAN": 24.0}}], "electron_capture": {"reaction": "F_O–v_Ga(0) + e⁻ → F_O–v_Ga(-1)", "centre": "neutral", "energy_released_eV": {"HSE06": 3.01, "DD-r²SCAN": 3.64, "HISS": 3.69, "r²SCAN": 2.55}, "barrier_rests_on_an_extended_curve_in": "HSE06, DD-r²SCAN, HISS and r²SCAN", "Marcus's_barrier_eV": {"HSE06": 0.6, "DD-r²SCAN": 0.84, "HISS": 0.8, "r²SCAN": 0.78}, "emitted_light_eV": {"HSE06": 1.5, "DD-r²SCAN": 2.0, "HISS": 2.03, "r²SCAN": 1.51}, "its_width_at_0_K_eV": {"HSE06": 0.63, "DD-r²SCAN": 0.7, "HISS": 0.65, "r²SCAN": 0.51}, "absorbed_light_that_frees_the_carrier_eV": {"HSE06": 4.03, "DD-r²SCAN": 4.88, "HISS": 5.03}, "doubts_on_the_cross_section": "The coupling along the line is very weak, as it is where symmetry forbids it, so other vibrations, or a band just past the edge, may carry the capture.", "direct_multiphonon_cross_section_at_300_K_cm²": {"HSE06": 2.5e-23, "DD-r²SCAN": "under 1e-24", "HISS": "under 1e-24", "r²SCAN": "under 1e-24"}, "in_HSE06": {"coupling_eV_per_u½Å": 0.0005, "coupling_taken_at": "F_O–v_Ga(0)", "Sommerfeld_factor_at_300_K": 1.0, "coefficient_at_300_K_cm³_per_s": 5.6e-16, "cross_section_cm²": {"150 K": 3.7e-24, "450 K": 1.4e-22}, "its_activation_energy_near_300_K_eV": 0.1}}, "hole_capture": {"reaction": "F_O–v_Ga(-1) + h⁺ → F_O–v_Ga(0)", "centre": "attractive", "energy_released_eV": {"HSE06": 1.2, "DD-r²SCAN": 1.91, "HISS": 1.71, "r²SCAN": 0.48}, "barrier_rests_on_an_extended_curve_in": "HSE06, DD-r²SCAN, HISS and r²SCAN", "barrier_on_the_curves_eV": {"HSE06": 0.0, "DD-r²SCAN": "0.0 to 0.2, by where the extension begins", "HISS": 0.04, "r²SCAN": 0.02}, "Marcus's_barrier_eV": {"HSE06": 0.0, "DD-r²SCAN": 0.04, "HISS": 0.01, "r²SCAN": 0.05}, "emitted_light_eV": {"HSE06": 0.18, "DD-r²SCAN": 0.67, "HISS": 0.36}, "absorbed_light_that_frees_the_carrier_eV": {"HSE06": 2.71, "DD-r²SCAN": 3.55, "HISS": 3.36, "r²SCAN": 1.52}, "doubts_on_the_cross_section": "A value over 1.1e-14 cm² passes what s-wave scattering allows at 300 K, so it only shows that the capture is very fast.", "direct_multiphonon_cross_section_at_300_K_cm²": {"HSE06": 9.3e-14, "HISS": 4.6e-14, "r²SCAN": 3.6e-14}, "its_range_among_the_hybrids_in_decades": 0.3, "in_HSE06": {"coupling_eV_per_u½Å": 0.01, "coupling_taken_at": "F_O–v_Ga(0)", "Sommerfeld_factor_at_300_K": 28.0, "coefficient_at_300_K_cm³_per_s": 5.6e-07, "cross_section_cm²": {"150 K": 2e-13, "450 K": 5.6e-14}, "its_activation_energy_near_300_K_eV": -0.03}}, "agreement_between_methods": {"the_level_lies": {"in the gap's lower half": "HSE06, DD-r²SCAN, HISS and r²SCAN"}, "the_lower_barrier_on_the_curves_is": {"the hole's": "HSE06, HISS and r²SCAN"}, "the_electron's_capture_is": {"inverted": "HSE06, DD-r²SCAN, HISS and r²SCAN"}, "the_hole's_capture_is": {"inverted": "HSE06, DD-r²SCAN and HISS", "not inverted": "r²SCAN"}, "range_of_λ_among_the_hybrids_as_percent_of_its_mean": 17}, "atoms_in_HSE06": {"orbital_that_takes_the_carrier": "By Löwdin's projections at x = 0.5 and one k-point, which can make like atoms differ, it has 42% on O4 (mostly p) and 42% on O3 (mostly p), and 1% on the half of the atoms that is furthest from the defect.", "bonds_and_near_distances_that_change_most_Å_from_0_to_-1": ["O3–O4 2.29 → 2.70", "O5–O3 3.178 → 3.051", "O4–F1 3.190 → 3.075", "O1–O3 2.955 → 2.845", "O4–Ga6 2.011 → 1.903", "Ga7–O3 2.012 → 1.910", "Ga1–O1 1.900 → 1.969", "O2–Ga1 1.894 → 1.962", "Ga4–O4 1.866 → 1.813", "Ga5–O3 1.868 → 1.818"], "shortest_distances_between_a_vacancy's_neighbours_Å": ["O–O 2.95 → 2.84 (3.04 in the perfect crystal)", "O–O 2.97 → 2.86 (3.04 in the perfect crystal)", "O–O 2.89 → 2.99 (2.96 in the perfect crystal)", "O–O 2.90 → 2.99 (2.96 in the perfect crystal)", "O–O 2.99 → 2.99 (2.96 in the perfect crystal)", "O–O 3.00 → 2.99 (2.96 in the perfect crystal)"], "columns": "atom | place at x = 0, in Å from the defect's middle | move to x = 1, in Å | moments at x = 0 and 1, in μB | Bader charges likewise", "nearest_atoms": ["F1 | -0.86 -0.04 -2.65 | -0.01 0.01 -0.02 | 0.00 0.00 | -0.79 -0.79", "Ga1 | 0.29 0.11 0.89 | 0.00 -0.14 0.00 | 0.00 0.00 | 2.06 2.06", "O1 | -0.07 1.41 2.23 | 0.01 -0.02 -0.03 | 0.01 0.01 | -1.33 -1.33", "O2 | 0.65 1.42 -0.43 | 0.00 -0.02 0.03 | 0.00 0.00 | -1.33 -1.33", "O3 | 0.00 -1.54 2.00 | -0.07 0.08 0.20 | 0.47 0.01 | -1.04 -1.33", "O4 | 0.57 -1.54 -0.22 | 0.08 0.07 -0.19 | 0.47 0.00 | -1.04 -1.33", "O5 | 1.48 -0.04 4.37 | 0.03 -0.01 0.02 | 0.88 0.87 | -0.72 -0.73", "Ga2 | -0.51 -1.58 -3.78 | 0.01 -0.01 0.01 | 0.00 0.00 | 2.08 2.07", "O6 | 2.30 -0.03 1.08 | 0.02 0.00 0.00 | 0.00 0.00 | -1.35 -1.36", "O7 | -1.72 -0.03 0.68 | -0.01 -0.01 0.00 | 0.00 0.00 | -1.35 -1.36", "Ga3 | -0.51 1.53 -3.78 | 0.00 0.00 0.00 | 0.00 0.00 | 2.07 2.07", "Ga4 | -0.46 -3.00 -0.75 | 0.07 0.09 0.01 | 0.01 0.00 | 1.99 1.99", "Ga5 | 1.03 -3.01 2.52 | -0.07 0.08 -0.01 | 0.01 0.00 | 1.99 1.98", "Ga6 | 2.58 -1.53 -0.18 | -0.04 0.01 -0.05 | 0.01 0.00 | 2.03 2.03", "Ga7 | -2.01 -1.53 1.95 | 0.05 0.00 0.05 | 0.01 0.00 | 2.03 2.03"]}, "curves_in_HSE06": {"columns": "x | Q in u½Å | the cell's energy in eV above its own minimum, of F_O–v_Ga(0) | of F_O–v_Ga(-1). Brackets mark a point that the curve leaves out, as one charge's electrons are changing their state there or before it, and a dash one that wasn't obtained.", "points": ["-1.41 | -3.66 | 2.640 | –", "-1.08 | -2.81 | 1.434 | –", "-0.74 | -1.93 | 0.626 | –", "-0.39 | -1.01 | 0.160 | (1.929)", "0.00 | 0.00 | 0.000 | 1.212", "0.25 | 0.65 | 0.060 | 0.681", "0.50 | 1.30 | 0.228 | 0.299", "0.75 | 1.95 | 0.477 | 0.074", "1.00 | 2.60 | (0.721) | 0.000", "1.34 | 3.50 | (0.948) | 0.136", "1.72 | 4.49 | – | 0.594", "2.12 | 5.51 | – | 1.394", "2.53 | 6.60 | – | 2.593"]}, "host_crystal": {"primitive_cell_Å": ["0.0000 3.0398 0.0000", "-1.3888 0.0000 5.6410", "6.1283 -1.5199 0.0022"], "supercell_matrix": [[-2, -2, -1], [-4, 1, 0], [1, -1, -2]], "nearest_image_Å": 12.6, "means_over_directions_in_r²SCAN": {"optical_permittivity": 3.78, "static_permittivity": 11.0, "mean_longitudinal_optical_phonon_meV": 80}, "masses_of_one_band_and_valley_in_HSE06": {"electron": {"density_of_states": 0.27, "harmonic_mean": 0.27}, "hole": {"density_of_states": 3.7, "harmonic_mean": 3.6}}}, "notes_on_the_results": {"notes_with_values_in_HSE06_unless_they_name_another_method": ["In HSE06 and DD-r²SCAN the carrier changes its orbital on the defect between the minima. The curves keep to one orbital, so barriers beyond that change are less sure.", "In DD-r²SCAN the range of the hole's barrier includes an extension from a point at which two orbitals seem to mix, which tends to be too high."]}, "run_times": ["HSE06 relaxation and search for lower electronic states in our DFT code, 3 runs (169 atoms): 31 to 41 s each on one H100.", "HSE06 in our DFT code: both charges' relaxations, the points of both curves, and the searches for lower electronic states (169 atoms): 249 s on one H100.", "HSE06 relaxation of the perfect supercell, and band edges in the primitive cell, in our DFT code (170 atoms): 19 s on one H200.", "HSE06 electron–phonon couplings with the band edges in our DFT code (169 atoms): 243 s on one H100.", "DD-r²SCAN in our DFT code: both charges' relaxations, the points of both curves, and the searches for lower electronic states (169 atoms): 375 s on one H100.", "DD-r²SCAN relaxation of the perfect supercell, and band edges in the primitive cell, in our DFT code (170 atoms): 23 s on one H200.", "HISS in our DFT code: both charges' relaxations, the points of both curves, and the searches for lower electronic states (169 atoms): 386 s on one H100.", "HISS relaxation of the perfect supercell, and band edges in the primitive cell, in our DFT code (170 atoms): 51 s on one H200.", "r²SCAN in our DFT code: both charges' relaxations, the points of both curves, and the searches for lower electronic states (169 atoms): 1,356 s on 32 vCPUs (AMD EPYC 9755).", "r²SCAN relaxation of the perfect supercell, and band edges in the primitive cell, in our DFT code (170 atoms): 30 s on 32 vCPUs (AMD EPYC)."]}